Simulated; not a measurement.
{"formula": "SrLaCuS3", "space_group": "Pnma", "property": "Bader charges", "method": {"name": "r²SCAN, with Bader's analysis of the density", "program": "our DFT code", "known_error": "In our tests on over 100 crystals, our DFT code's and VASP's mean charges of an element differed by 0.01 e in the median, and by about 0.3 e at most, in perchlorates, where our DFT code's match a calculation with all the electrons."}, "notes": ["Sites are numbered by element in the order of the structure's list, and are given only where an element's atoms differ by 0.05 e or more.", "A Bader charge is not an oxidation state: in a salt it's usually smaller, and in an alloy it also counts how the atoms share the space.", "Our own script averages the atoms' charges, and gives any maximum of the density on a bond between two like atoms of a non-metal or metalloid to those atoms.", "The remaining notes are on the crystal's structure and ground state.", "r²SCAN puts Cu's and Ag's filled d levels too high, so such a compound's gap is typically 0.6 to 1.1 eV too narrow, and can close."], "caution": "The crystal's structure or ground state is in some doubt; see the notes after the results.", "structure": {"cell": {"a": 11.231, "b": 4.118, "c": 11.628}, "sites": [["Sr", "4c", 0.1804, 0.25, 0.0088], ["La", "4c", 0.0114, 0.25, 0.6826], ["Cu", "4c", 0.2549, 0.25, 0.2893], ["S", "4c", 0.1173, 0.25, 0.4415], ["S", "4c", 0.2768, 0.25, 0.6967], ["S", "4c", 0.4476, 0.25, 0.3592]], "relaxed_in": "r²SCAN", "starting_structure": "a calculated one from the Materials Project"}, "values": {"mean_charges_e": {"Sr": 1.53, "La": 1.91, "Cu": 0.41, "S": -1.28}, "charges_of_unlike_sites_e": {"S1": -1.29, "S2": -1.24, "S3": -1.32}, "mean_basin_volumes_Å3": {"Sr": 18.4, "La": 20.7, "Cu": 13.6, "S": 27.3}}, "ground_state": {"method": "r²SCAN", "program": "our DFT code", "energy_above_hull_meV_per_atom": 0, "magnetic_order": "none"}, "notes_on_the_results": {"notes": ["The remaining notes are on the crystal's structure and ground state.", "Learned potentials relaxed some other structures of this formula and put them higher, and DFT didn't calculate them, so one may still be lower."]}, "run_times": {"this_property": ["Our DFT code, r²SCAN single point with Bader charges (24 atoms, 84 k-points): 19 s on 16 vCPUs (AMD EPYC)."]}}